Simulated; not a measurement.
{"formula": "C9H14O2", "space_group": "P2_1", "property": "relaxed structure and formation energy", "method": {"name": "r²SCAN+rVV10", "program": "dft", "known_error": "On molecular and organic crystals with hydrogen in our tests, none with a Hubbard U, it put 14 formation energies 0.1 eV per atom below their measured enthalpies, and made volumes 5% too small, on average. Its competing phases and elements may have used any of our builds. Put on one zero, their energies agreed within 0.13 meV per atom in nine of ten, but about one magnetic run in fifty ended in another state."}, "notes": ["The hull is built from a list of measured and predicted phases of these elements, in the same method. Most of those were relaxed by a learned potential and then loosely by DFT, which in a few left the potential's cell as it was.", "The formation energy leaves out zero-point energy, which matters with so much hydrogen.", "The cohesive energy is relative to free atoms, and not to free molecules.", "An organic compound can lie far above the hull and still keep, since its bonds change only over high barriers.", "The groups are judged by their atoms' distances, and leave out bonds to metals.", "A label such as C1 counts that element's sites, in the structure's order.", "The formation energy is relative to graphite, H₂ molecules and O₂ molecules.", "Our list of phases has no other structure of this formula, so none was compared.", "In a crystal of molecules, the gap in r²SCAN+rVV10 was typically 35 to 45% narrower than by G₀W₀ in our tests."], "structure": {"cell": {"a": 5.972, "b": 6.636, "c": 10.022, "beta": 94.59}, "sites": [["C", "2a", 0.0291, 0, 0.1881], ["C", "2a", 0.0795, 0.1059, 0.6871], ["C", "2a", 0.1388, 0.9079, 0.0675], ["C", "2a", 0.1595, 0.6895, 0.3207], ["C", "2a", 0.1811, 0.9221, 0.3084], ["C", "2a", 0.281, 0.622, 0.2002], ["C", "2a", 0.2877, 0.6097, 0.4485], ["C", "2a", 0.3585, 0.808, 0.1312], ["C", "2a", 0.4135, 0.9463, 0.2542], ["H", "2a", 0.039, 0.164, 0.1858], ["H", "2a", 0.0308, 0.8001, 0.0111], ["H", "2a", 0.0751, 0.9418, 0.6787], ["H", "2a", 0.1467, 0.4579, 0.8097], ["H", "2a", 0.1769, 0.1445, 0.7803], ["H", "2a", 0.1674, 0.165, 0.6038], ["H", "2a", 0.1579, 0.9991, 0.4025], ["H", "2a", 0.1908, 0.0225, -0.0018], ["H", "2a", 0.1998, 0.6526, 0.5358], ["H", "2a", 0.2965, 0.4453, 0.4444], ["H", "2a", 0.459, 0.6674, 0.4629], ["H", "2a", 0.4476, 0.1006, 0.2241], ["H", "2a", 0.4535, 0.3699, 0.0169], ["H", "2a", 0.4473, 0.3899, 0.6794], ["O", "2a", 0.3116, 0.4486, 0.1671], ["O", "2a", 0.4789, 0.2598, 0.955]], "relaxed_in": "r²SCAN+rVV10", "before_relaxation": {"source": "a measured one from the Crystallography Open Database", "space_group": "P2_1", "cell": {"a": 6.118, "b": 6.692, "c": 10.181, "beta": 94.02}, "sites": [["C", "2a", 0.0369, 0, 0.1887], ["C", "2a", 0.0685, 0.1099, 0.6862], ["C", "2a", 0.1461, 0.9102, 0.0694], ["C", "2a", 0.1649, 0.6935, 0.32], ["C", "2a", 0.1847, 0.9234, 0.3066], ["C", "2a", 0.2837, 0.6261, 0.2003], ["C", "2a", 0.2909, 0.6162, 0.4457], ["C", "2a", 0.3583, 0.8123, 0.1318], ["C", "2a", 0.4121, 0.9486, 0.2516], ["H", "2a", 0.036, 0.1478, 0.1853], ["H", "2a", 0.0499, 0.8094, 0.0236], ["H", "2a", 0.0629, 0.9644, 0.6758], ["H", "2a", 0.1153, 0.4512, 0.8074], ["H", "2a", 0.1439, 0.1433, 0.7715], ["H", "2a", 0.148, 0.1685, 0.6154], ["H", "2a", 0.1673, 0.998, 0.3903], ["H", "2a", 0.1805, 0.0157, 0.0059], ["H", "2a", 0.2145, 0.6571, 0.5227], ["H", "2a", 0.2991, 0.47, 0.4426], ["H", "2a", 0.4393, 0.672, 0.4519], ["H", "2a", 0.4429, 0.0882, 0.2265], ["H", "2a", 0.462, 0.36, 0.003], ["H", "2a", 0.4672, 0.3961, 0.6883], ["O", "2a", 0.3147, 0.4552, 0.1677], ["O", "2a", 0.4797, 0.2643, 0.9535]]}}, "values": {"formation_energy_eV_per_atom": -0.257, "energy_above_hull_meV_per_atom": 128, "cohesive_energy_eV_per_atom": 4.57, "band_gap_eV": 3.96, "gap_is_direct": false, "least_direct_gap_eV": 4.09, "density_g_per_cm3": 1.29, "volume_Å3_per_atom": 7.92, "magnetic_order": "none", "covalent_groups_of_non_metals_per_formula_unit": {"C9H14O2": 1}, "dimensions_of_bonding": 0, "is_polar": true, "nearest_neighbours_Å": {"H–O": 0.98, "C–H": 1.09, "C–O": 1.22, "C–C": 1.51}, "neighbours": {"C1, C3 and C9": "2 H at 1.09 Å (108 to 110° apart) and 2 C at 1.54 to 1.56 Å (C–C–C 95 to 104°)", "C2 and C7": "3 H at 1.09 Å and 1 C at 1.53 Å", "C4": "4 C (3 at 1.53 and 1 at 1.55 Å)", "C5": "1 H at 1.09 Å and 3 C (2 at 1.54 and 1 at 1.55 Å)", "C6": "1 O at 1.22 Å and 2 C at 1.51 and 1.53 Å", "C8": "1 O at 1.39 Å and 3 C (1 at 1.51, 1 at 1.55 and 1 at 1.56 Å)", "H1, H2, H3, H4, H5, H6, H7, H8, H9, H10, H11, H12 and H14": "1 C at 1.09 Å", "H13": "1 O at 0.98 Å, facing 1 O at 1.86 Å (O–H···O 146°)", "O1": "1 C at 1.22 Å", "O2": "1 H at 0.98 Å and 1 C at 1.39 Å"}, "lowest_mixture_of_other_formulas": [{"formula": "CH4", "space_group": "I-43m", "share_of_atoms": 0.5, "formation_energy_eV_per_atom": -0.258, "structure_is_from": "the Materials Project"}, {"formula": "C", "share_of_atoms": 0.26}, {"formula": "H2O", "space_group": "R-3", "share_of_atoms": 0.24, "formation_energy_eV_per_atom": -1.067, "structure_is_from": "the Materials Project"}], "energy_above_that_mixture_meV_per_atom": 128}, "measured": ["Measured at 100 K: a = 6.118 Å, b = 6.692 Å, c = 10.181 Å and β = 94.02° (Org. Biomol. Chem., 2003; COD 7150454). The relaxed volume is 4.8% smaller. In the measured cell, the relaxed fractional coordinates put every atom but H within 0.07 Å of its measured place, and every H within 0.22 Å. A measured place of H is often rough, above all where it was found with X-rays, which hardly see H and put it too near the atom that it is bonded to."], "notes_on_the_results": {"notes": ["DFT reaches this structure both by itself and after a learned potential has taken the relaxation's first steps. No distortion of lower symmetry was looked for, except any that an order of spins or orbitals brings, so the crystal may be unstable against one.", "The strongest bonds, judged by their lengths, form separate C₉H₁₄O₂ groups, and the shortest contact between those is H–O at 1.86 Å. Between atoms other than H it is O–O at 2.73 Å.", "No moments survive from a start with parallel spins.", "The band gap is indirect, from the zone-boundary point k = (0, 0, 0.5) to the zone-boundary point k = (0.5, 0.5, −0.5). The least direct gap lies at a point near k = (0.48, 0.23, 0). Here k is in the reciprocal axes of the conventional cell."]}, "run_times": {"relaxation_and_ground_state": ["The learned potential PET-MAD, first guess at the structure, which DFT may not use (50 atoms): 27 s on 4 vCPUs (Intel Xeon).", "r²SCAN+rVV10 single point, 2 runs (50 atoms, 24 k-points, spin-polarised): 10 to 11 s each on 16 vCPUs (AMD EPYC).", "r²SCAN+rVV10 relaxation, 4 runs (50 atoms): from 11 s (18 k-points, 6 steps) to 20 s (108 k-points, 2 steps) on 16 vCPUs (AMD EPYC), summing to 67 s.", "r²SCAN+rVV10 single point with band energies, 3 runs (50 atoms, 24 k-points): from 12 s (bands at 34 k-points) to 23 s (bands at 80 k-points) on 16 vCPUs (AMD EPYC), summing to 48 s.", "Together these used 38 vCPU-minutes."]}}